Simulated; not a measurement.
{"formula": "Y3Mg2Zr2", "space_group": "Cmmm", "property": "electric field gradients and quadrupole couplings", "method": {"name": "r²SCAN", "program": "dft", "known_error": "In our tests on 74 crystals, 83 quadrupole couplings of various elements lay typically 10% from the measured ones, and within 25% four times in five, though small ones can be far off."}, "notes": ["The gradients are for atoms at rest. Vzz is the tensor's principal value of largest size. A coupling is the size of eQVzz/h, for the isotope's tabulated quadrupole moment Q (Stone, IAEA, INDC(NDS)-0833, 2021). A site's number counts its element's sites in the structure's order."], "caution": "Some of these results are doubtful; see the notes after them.", "structure": {"cell": {"a": 5.026, "b": 22.868, "c": 3.355}, "sites": [["Y", "2a", 0, 0, 0], ["Y", "4i", 0, 0.1514, 0], ["Mg", "4j", 0, 0.4256, 0.5], ["Zr", "4j", 0, 0.2754, 0.5]], "relaxed_in": "r²SCAN", "starting_structure": "a calculated one from the Alexandria database"}, "values": {"sites": {"Y1": {"Vzz_1e21_V_per_m2": 1.89, "asymmetry": 0.21}, "Y2": {"Vzz_1e21_V_per_m2": 0.83, "asymmetry": 0.15}, "Mg": {"Vzz_1e21_V_per_m2": -1.03, "asymmetry": 0.42, "Vzz_axis": "along a", "isotope": "25Mg", "quadrupole_coupling_size_MHz": 4.97, "highest_NQR_line_MHz": 1.44}, "Zr": {"Vzz_1e21_V_per_m2": 6.15, "asymmetry": 0.53, "isotope": "91Zr", "quadrupole_coupling_size_MHz": 26.2, "highest_NQR_line_MHz": 7.48}}}, "ground_state": {"method": "r²SCAN", "program": "dft", "energy_above_hull_meV_per_atom": 93, "magnetic_order": "none", "kind_of_order_is_decided_in_this_method": false}, "notes_on_the_results": {"notes": ["At Y1, Y2 and Zr, a coarser mesh of k-points may change the gradient by up to a quarter, or by 0.04 × 10²¹ V/m² where it is small."]}, "run_times": {"this_property": ["r²SCAN single point with electric field gradients, 2 runs (7 atoms): 9 s (1,040 k-points) and 13 s (2,160 k-points) on 16 vCPUs (AMD EPYC)."]}}